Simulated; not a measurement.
{"formula": "BiOCl", "space_group": "P4/nmm", "property": "the optical frequencies, with the atoms that move in each", "method": {"name": "lattice dynamics at Γ, starting from the crystal as relaxed in BLYP", "program": "our DFT code", "run_in": "BLYP", "as_run": ["Our DFT code calculated the vibrations at Γ by perturbation theory in BLYP, for the relaxed crystal."], "in_general": "The harmonic frequencies at the zone centre of the primitive cell are calculated in the ground state's own method and magnetic order, for a metal or an insulator. They leave out the longitudinal shift, anharmonicity and the rest of the zone, so they can't show that a crystal is stable. Against 15 or more crystals' measurements, r²SCAN's and HSE06's highest frequency was typically 2 or 3% off, more if soft. Our DFT code gives the force constants, or VASP the forces on displaced atoms, from which our own scripts take them. The scripts impose the crystal's symmetry and the acoustic sum rule, and find the modes."}, "notes": ["Our DFT code calculated the vibrations at Γ by perturbation theory in BLYP, for the relaxed crystal."], "caution": "Some of these results are doubtful; see the notes after them.", "structure": {"origin_choice": 2, "cell": {"a": 3.953, "c": 12.603}, "sites": [["Bi", "2c", 0.25, 0.25, 0.1024], ["O", "2a", 0.75, 0.25, 0], ["Cl", "2c", 0.25, 0.25, 0.7814]], "relaxed_in": "BLYP", "starting_structure": "a measured one from the Crystallography Open Database"}, "values": {"lowest_optical_vibration_at_Γ_in_cm⁻¹": 36, "highest_vibration_at_Γ_without_the_longitudinal_shift_in_cm⁻¹": 483}, "notes_on_the_results": {"notes": ["Optical vibrations at Γ in cm⁻¹, each with the element that has the largest share of its kinetic energy: 36 (×2, 80% Cl), 45 (×2, 76% Bi), 85 (×2, 76% Cl), 126 (53% Bi), 156 (86% Cl), 175 (53% Cl), 258 (×2, 91% O), 360 (100% O), 422 (×2, 100% O), 483 (94% O). In a polar crystal these are the transverse frequencies.", "Each element's frequency in cm⁻¹, if one of its atoms moved in every primitive cell, all in step, with the other atoms held, as a root mean square over sites and directions: Bi 92, O 371 and Cl 107. That leaves out the forces between an atom and its own copies, the nearest 4.0 Å away, so an atom that moved alone could be far faster. The root mean square of all the frequencies at Γ, with the three acoustic ones as zero, is 229 cm⁻¹."], "on_the_method": {"caveats": ["Its layers, chains or molecules are all but unbound in this functional, so its volume probably depends on where the relaxation stopped."]}}, "run_times": {"this_calculation": ["Our DFT code, BLYP DFPT Γ-point phonons with their ground state (6 atoms, 50 k-points): 15 s on 4 vCPUs (AMD EPYC)."]}}